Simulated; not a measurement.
{"formula": "RbKAl2Br8", "space_group": "R-3", "property": "orbital make-up of the electronic states", "method": {"name": "r²SCAN+rVV10, with Löwdin's projections of the states", "program": "our DFT code", "known_error": "In our tests on 61 crystals, our DFT code and VASP agreed within 0.05 eV on a centre and 1 point on a share nine times in ten, but another choice of orbitals often changes a share by 10 to 60% of itself, and typically moves a centre by 0.1 eV, or by 0.3 for an early metal's d and 0.7 for a metal's p."}, "notes": ["Our DFT code projects the states on free atoms' orbitals, made orthogonal by Löwdin's method, and our own script averages over energy, so counts and shares are approximate.", "A shell's centre is the mean energy of the middle 80% of its filled states, over all its element's atoms, and its marks are the means around their 10% and 90% points. Its count includes its share of the bonds, so a formally empty shell has one too.", "Energies are from the valence-band top, and states are counted down to −17 eV. A shell may have gaps between its marks, so its centre is a mean and needn't be a level. Weight in a distant band can pull a mark far out, and the centre too.", "The shares of the highest filled and the lowest empty state are means over any states that are degenerate with them. Those within 0.3 eV can differ, since a flatter band nearby can outweigh that state.", "These states are calculated without spin–orbit coupling, which would split Br 4p and Rb 4p.", "The remaining notes are on the crystal's structure and ground state.", "The gap of a halide in r²SCAN+rVV10 is typically 25 to 35% too narrow, by our tests."], "caution": "Some of these results are doubtful; see the notes after them.", "values": {"filled_shells": {"Rb 4p": {"electrons_per_atom": 6.0, "centre_eV": -9.04, "lower_mark_eV": -9.1, "upper_mark_eV": -9.0}, "K 3p": {"electrons_per_atom": 6.0, "centre_eV": -11.79, "lower_mark_eV": -11.8, "upper_mark_eV": -11.8}, "Al 3p": {"electrons_per_atom": 1.6, "centre_eV": null, "lower_mark_eV": null, "upper_mark_eV": -1.7}, "Br 4p": {"electrons_per_atom": 5.5, "centre_eV": -1.16, "lower_mark_eV": -2.9, "upper_mark_eV": -0.1}}, "shares_within_0.3_eV_of_the_valence_band_top_percent": {"Br 4p": 99, "the rest": 1}, "shares_within_0.3_eV_of_the_conduction_band_bottom_percent": {"Br 4p": 11, "the rest": 88}, "shares_of_the_highest_filled_state_percent": {"Br 4p": 99, "the rest": 1}, "shares_of_the_lowest_empty_state_percent": {"Br 4p": 9, "the rest": 91}}, "structure": {"cell": {"a": 6.985, "c": 28.955}, "sites": [["Rb", "3a", 0, 0, 0], ["K", "3b", 0, 0, 0.5], ["Al", "6c", 0, 0, 0.2575], ["Br", "6c", 0, 0, 0.3369], ["Br", "18f", -0.0032, 0.3866, 0.4357]], "relaxed_in": "r²SCAN+rVV10", "starting_structure": "a calculated one from the Alexandria database"}, "ground_state": {"method": "r²SCAN+rVV10", "program": "our DFT code", "energy_above_hull_meV_per_atom": 8, "magnetic_order": "none"}, "notes_on_the_results": {"notes": ["Part of Al 3p lies far down, among the s bands, which pull its lower mark down to −13.5 eV, and can pull its centre too, which comes out at −6.11 eV, so neither is given as a value.", "The highest energy at which Rb 4p holds most of the states is −9.01 eV, and the next band begins 4.60 eV above that. The highest energy at which K 3p holds most of the states is −11.76 eV, and the next band begins 2.65 eV above that.", "The rest of the states lies in shells that aren't named, such as most elements' outer s, or in no orbital, as between the atoms. At the conduction-band bottom it is so large that the named shells are a poor description. Most metals' empty p shells aren't projected on, so their neighbours' counts and shares take in part of that weight."]}, "run_times": {"this_property": ["Our DFT code, r²SCAN+rVV10 single point with density of states (12 atoms, 5×5×5 k-mesh, 10×10×10 k-mesh for the density of states): 23 s on 16 vCPUs (AMD EPYC)."]}}